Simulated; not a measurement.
{"formula": "La3MgCo", "space_group": "Pm-3m", "property": "plasma frequency and Fermi velocity", "method": {"name": "r²SCAN", "program": "The DFT code and BoltzTraP2 26.3.1", "known_error": "In our tests on 28 metals, its plasma frequencies missed the measured ones by 13% in the median and were mostly too high, most of all in the magnets Fe and FeSn, at 1.7 and 2.6 times the measured."}, "notes": ["BoltzTraP2 interpolated the bands from 60 irreducible k-points. The sums over the Fermi surface are at 300 K, without spin–orbit coupling. The plasma frequency is Drude's, unscreened. All electrons are taken to have one mean free path λ, which isn't calculated. Correlations that make electrons heavier are left out.", "The remaining notes are on the crystal's structure and ground state.", "r²SCAN puts the magnetic metals Cr, Fe and Co too low in energy beside many of their compounds, so one that has been made can seem unstable, most of all where that element is among its competing phases."], "structure": {"cell": {"a": 5.391}, "sites": [["La", "3c", 0, 0.5, 0.5], ["Mg", "1a", 0, 0, 0], ["Co", "1b", 0.5, 0.5, 0.5]], "relaxed_in": "r²SCAN", "starting_structure": "a calculated one from the Alexandria database"}, "values": {"plasma_frequency_eV": 4.32, "rms_fermi_velocity_1e5_m_per_s": 4.43, "resistivity_times_mean_free_path_1e-16_ohm_m2": 12.0}, "ground_state": {"method": "r²SCAN", "program": "dft", "energy_above_hull_meV_per_atom": 55, "magnetic_order": "none"}, "notes_on_the_results": {"notes": ["On their own k-mesh, these sums have 1.14 states per eV and atom at the Fermi level."]}, "run_times": {"this_property": ["r²SCAN single point with band energies, 2 runs (5 atoms, 250 k-points): 9 s (bands at 28 k-points) and 10 s (bands at 60 k-points) on 4 vCPUs (AMD EPYC).", "r²SCAN single point with band energies (5 atoms, 250 k-points, bands at 320 k-points): 9 s on 16 vCPUs (AMD EPYC).", "BoltzTraP2, band interpolation and Boltzmann transport, 2 runs (5 atoms, 5 bands): 3 s (28 irreducible k-points) and 4 s (60 irreducible k-points) on 4 vCPUs (AMD EPYC).", "Together these used 4.1 vCPU-minutes."]}}